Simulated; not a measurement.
{"formula": "V2P", "space_group": "Pnma", "property": "surface energy and work function", "of": {"face": "(0 0 1)", "termination": "V, with P at 0.20 Å beneath it as cut"}, "method": {"name": "r²SCAN on a slab", "program": "dft", "known_error": "In our r²SCAN tests, work functions were 0.2 eV too low on average and up to 0.7 (37 faces of 16 crystals), and five elements' mean surface energies within 21% of measurement; compounds' are untested."}, "notes": ["The surface stress is rough: in our test on one face of a metal, it went from 0.8 to 1.9 N/m with the mesh and the thickness.", "The cut breaks 40.0 V–V (2.85 to 3.30 Å) and 30.0 V–P (2.36 to 2.51 Å) bonds per nm², for the two new faces together.", "The slab is bare and stoichiometric. A learned potential (PET-OMat) chose its cut and starting positions, from which r²SCAN relaxed it. A reconstruction may have been missed, and no other thickness was tried."], "caution": "The crystal's structure or ground state is in some doubt; see the notes after the results.", "values": {"surface_energy_J_per_m2": 2.32, "work_function_eV": 4.48, "tensile_surface_stress_averaged_over_directions_N_per_m": 1.2, "outer_atoms_move_out_from_slab_middle_A": {"V": -0.38}}, "structure": {"cell": {"a": 6.128, "b": 3.264, "c": 7.526}, "sites": [["V", "4c", 0.0425, 0.25, 0.168], ["V", "4c", 0.1393, 0.25, 0.5584], ["P", "4c", 0.251, 0.25, 0.8581]], "relaxed_in": "r²SCAN", "starting_structure": "a calculated one from the Materials Project", "slab": {"atoms": 24, "thickness_A": 15.1, "surface_cell": {"a": 3.26, "b": 6.13, "gamma": 90.0}}}, "ground_state": {"method": "r²SCAN", "program": "dft", "energy_above_hull_meV_per_atom": 0, "magnetic_order": "none"}, "notes_on_the_results": {"notes": ["The remaining notes are on the crystal's structure and ground state.", "Learned potentials relaxed some other structures of this formula and put them higher, and DFT didn't calculate them, so one may still be lower."]}, "run_times": {"this_property": ["The learned potential PET-OMat, first guess at the structure, which DFT may not use (12 atoms): 8 s on 4 vCPUs (AMD EPYC).", "The learned potential PET-OMat, screening and relaxations of candidate slabs, 3 runs (at most 112 atoms): from 44 s (1 face) to 3.1 min (14 faces) on 16 vCPUs, summing to 4.7 min.", "r²SCAN relaxation in a fixed cell, 4 runs (cell with vacuum): from 43 s (24 atoms, 60 k-points, 5 steps) to 88 s (48 atoms, 30 k-points, 6 steps) on 16 vCPUs (AMD EPYC), summing to 4.1 min.", "r²SCAN single point, 8 runs: from 16 s (12 atoms, 1,377 k-points) to 90 s (48 atoms, 72 k-points, cell with vacuum) on 16 vCPUs (AMD EPYC), summing to 6.0 min.", "Together these used 3.9 vCPU-hours.", "These runs were for 4 cuts of its faces together."]}}